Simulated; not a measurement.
{"formula": "Rb2FeO4", "space_group": "Pnma", "property": "band gap", "method": {"name": "HSE06, without phonons or spin–orbit coupling", "program": "dft", "known_error": "In our tests on 44 magnetic insulators of 3d metals, HSE06 missed the measured gap, mostly an edge of absorption, by 0.7 eV on average, and was usually too wide."}, "notes": ["Excitations within a partly filled d shell can absorb light far below this gap.", "Coordinates of k are in the reciprocal axes of the conventional cell.", "The remaining notes are on the crystal's structure and ground state.", "r²SCAN+U can choose the wrong magnetic order, or give one to a crystal that really has none."], "caution": "The crystal's structure or ground state is in some doubt; see the notes after the results.", "values": {"band_gap_eV": 3.57, "gap_type": "direct", "valence_top_at": "zone-boundary point k = (0.5, 0, 0)", "conduction_bottom_at": "zone-boundary point k = (0.5, 0, 0)", "least_direct_gap_eV": 3.57, "sizes_of_the_largest_moments_within_atomic_spheres_μB": {"Fe": 1.46}}, "structure": {"cell": {"a": 8.006, "b": 6.001, "c": 10.625}, "sites": [["Rb", "4c", 0.0171, 0.25, 0.1943], ["Rb", "4c", 0.3354, 0.25, 0.908], ["Fe", "4c", 0.2649, 0.25, 0.579], ["O", "4c", 0.2035, 0.25, 0.4313], ["O", "4c", 0.4689, 0.25, 0.5886], ["O", "8d", 0.1894, 0.0268, 0.6479]], "relaxed_in": "r²SCAN+U (U = 2.5 eV on Fe)", "starting_structure": "a calculated one from the Materials Project"}, "ground_state": {"method": "r²SCAN+U", "program": "dft", "energy_above_hull_meV_per_atom": 60, "band_gap_eV": 2.19, "magnetic_order": "antiferromagnetic", "kind_of_order_is_decided_in_this_method": false}, "notes_on_the_results": {"notes": ["The remaining notes are on the crystal's structure and ground state.", "The magnetic order is undecided, since the lowest states are too close to rank with confidence.", "The gap depends on the order: in r²SCAN+U and on the same k-points, another state, with a net moment of 2.0 μB per formula unit, has a gap that is 0.14 eV narrower."]}, "run_times": {"this_property": ["HSE06 single point with band energies (28 atoms, 18 k-points, bands at 8 k-points, spin-polarised): 2.9 min on 16 vCPUs (Intel Xeon)."]}}